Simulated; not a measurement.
{"formula": "RbFeMo2O8", "space_group": "P-3m1", "property": "effective masses", "method": {"name": "r²SCAN+U without spin–orbit coupling or phonons, as the bare bands' conductivity masses, averaged over each edge's carriers at 300 K", "program": "The DFT code and BoltzTraP2 26.3.1"}, "notes": ["A carrier's mass is the harmonic mean over directions.", "The distance to the next band is the least at one k-point, among the states within 0.1 eV of the edge.", "The masses are averaged over magnetic domains.", "The moments are held in their order, which a real crystal may have lost at 300 K. Another order, even of nearly the same energy, can halve or double a heavy mass.", "Values are capped at 50 mₑ. A heavier mass is only rough, and the interpolation's noise can make it far too light.", "These masses can depend strongly on the U, and with the same U two codes differed by a quarter in one of our tests. Real carriers in such a crystal may hop as small polarons, which are left out.", "The remaining notes are on the crystal's structure and ground state.", "In our tests on oxides, the gap in r²SCAN with a U missed measured ones by 0.5 eV on average, and was about as often too wide as too narrow.", "r²SCAN+U can choose the wrong magnetic order, or give one to a crystal that really has none."], "caution": "Some of these results are doubtful; see the notes after them.", "values": {"electron_mass_mₑ": 3.3, "electron_masses_by_direction_mₑ": {"in the ab plane": 2.2, "along c": "over 50"}, "electron_density_of_states_mass_mₑ": 6.9, "effective_density_of_conduction_states_at_300_K_per_cm3": 4.5e+20, "distance_to_the_next_conduction_band_of_its_spin_eV": 0.09, "hole_mass_mₑ": 6.1, "hole_masses_by_direction_mₑ": {"in the ab plane": 4.1, "along c": "over 50"}, "hole_density_of_states_mass_mₑ": 9.3, "effective_density_of_valence_states_at_300_K_per_cm3": 7.1e+20, "distance_to_the_next_valence_band_of_its_spin_eV": 0.01}, "structure": {"cell": {"a": 5.708, "c": 7.472}, "sites": [["Rb", "1a", 0, 0, 0], ["Fe", "1b", 0, 0, 0.5], ["Mo", "2d", "1/3", "2/3", 0.2673], ["O", "2d", "1/3", "2/3", 0.0368], ["O", "6i", 0.1623, 0.8377, 0.3413]], "relaxed_in": "r²SCAN+U (U = 2.5 eV on Fe and 2.7 eV on Mo)", "starting_structure": "a calculated one from the Materials Project"}, "ground_state": {"method": "r²SCAN+U", "program": "dft", "energy_above_hull_meV_per_atom": 0, "magnetic_order": "antiferromagnetic", "kind_of_order_is_decided_in_this_method": false}, "notes_on_the_results": {"notes": ["Electrons: 2.18 mₑ in the ab plane and 330 along c, with a harmonic mean of 3.26. Their density-of-states mass, with all bands and valleys, is 6.90 mₑ. At the edge's own wavevector, the next band of its spin lies 0.19 eV higher. Among the states within 0.1 eV of the edge, that vertical distance falls to about 0.09 eV.", "Holes: 4.11 mₑ in the ab plane and 110 along c, with a harmonic mean of 6.06. Their density-of-states mass, with all bands and valleys, is 9.28 mₑ. At the edge's own wavevector, the next band of its spin lies 0.06 eV lower. Among the states within 0.1 eV of the edge, that vertical distance falls to about 0.01 eV.", "The magnetic cell is twice as large as the crystal's primitive cell. That folds the bands, so the next band can be the same one, brought from another wavevector.", "The remaining notes are on the crystal's structure and ground state.", "The magnetic order is undecided, since the lowest states are too close to rank with confidence.", "The gap depends on the order: in r²SCAN+U and on the same k-points, another state, with a net moment of 5.0 μB per formula unit, has a gap that is 0.22 eV narrower."], "on_the_method": {"known_error": "We have no test on magnets or on bands as narrow as its electrons' and holes', whose masses depend strongly on the functional and the U, and whose real carriers often hop as small polarons."}}, "run_times": {"this_property": ["r²SCAN+U single point with band energies, 5 runs (24 atoms, 144 k-points, spin-polarised): from 33 s (bands at 40 k-points) to 2.0 min (bands at 320 k-points) on 16 vCPUs (AMD EPYC), summing to 7.4 min.", "BoltzTraP2, band interpolation and Boltzmann transport (24 atoms, 26 bands, 550 irreducible k-points): 10 s on 4 vCPUs (Intel Xeon).", "Together these used 2.0 vCPU-hours."]}}